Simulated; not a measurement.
{"formula": "Sr2HoRuO6", "space_group": "P2_1/c", "property": "phonon spectrum", "method": {"name": "harmonic phonons by finite displacements in r²SCAN", "program": "Our DFT code for the forces and phonopy 4.13 for the interpolation, with our own scripts for the force constants and sums", "known_error": "In our tests of r²SCAN on magnetic insulators, mostly with a U, the highest optical frequency at Γ, without any longitudinal shift, was typically 1% from the measured one and at worst 35% (17 crystals), and the entropy, which lacks the spins' part, up to 22% too low (4)."}, "notes": ["The force constants are from frozen waves at 8 distinct wavevectors, on a superlattice that is at least 11 Å across.", "The LO–TO splitting is from Born charges and ε∞ found by perturbation theory in our DFT code with PBEsol+U, on the crystal as relaxed in PBEsol+U, with a U of 3.5 eV on Ru, so the longitudinal modes and the highest frequency are less sure than the rest.", "The sums over the modes are given whether or not the crystal survives to each temperature, and leave out anharmonicity, thermal expansion and the spins' part.", "The sums also lack the part of the 4f electrons that are held in the core.", "An instability between the calculated wavevectors could be missed, as could a weak one to a uniform strain.", "The Debye temperature is that of a Debye spectrum with the same mean frequency, and can lie far from the usual one, which rests on the sound waves.", "The dispersion's lines are in the reciprocal axes of the conventional cell, and run from Γ up to the wave that doubles the primitive cell. A point with * is interpolated, which is least sure for the lowest branches, and can make a real mode imaginary. At ζ = 0 the longitudinal modes have their shift for that direction.", "Wavevectors q are in the reciprocal axes of the conventional cell.", "Our tests of these vibrations against measurement had no crystal with a partly filled 4f shell in the core.", "The remaining notes are on the crystal's structure and ground state.", "Ho is calculated as trivalent, with its 4f electrons held in the core, so their moment and levels are left out. Its PAW file is pslibrary's, regenerated with an added f projector that was set by agreement with VASP.", "r²SCAN can choose the wrong magnetic order, or give one to a crystal that really has none."], "caution": "The crystal's structure or ground state is in some doubt; see the notes after the results.", "values": {"has_imaginary_modes": false, "highest_frequency_cm-1": 767, "optical_frequencies_at_gamma_cm-1": [84, 89, 94, 102, 110, 113, 118, 122, 123, 130, 132, 136, 140, 142, 145, 147, 155, 168, 187, 193, 197, 203, 204, 212, 220, 242, 266, 266, 268, 277, 289, 308, 327, 333, 349, 353, 359, 366, 382, 386, 395, 395, 401, 427, 429, 523, 527, 536, 537, 541, 555, 572, 574, 580, 700, 740, 767], "frequencies_at_zone_boundary_cm-1": {"q = (0, 0, 1/2)": [58, 58, 60, 60, 108, 108, 111, 111, 115, 115, 118, 118, 126, 126, 140, 140, 151, 151, 161, 161, 173, 173, 198, 198, 208, 208, 213, 213, 242, 242, 274, 274, 284, 284, 316, 316, 343, 343, 359, 359, 383, 383, 399, 399, 412, 412, 427, 427, 525, 525, 541, 541, 565, 565, 575, 575, 708, 708, 756, 756], "q = (1/2, 0, 0)": [61, 72, 78, 89, 91, 96, 98, 104, 105, 110, 114, 122, 138, 150, 151, 153, 164, 167, 173, 176, 182, 182, 187, 191, 200, 206, 206, 208, 242, 245, 254, 255, 306, 306, 325, 335, 347, 348, 361, 369, 370, 373, 378, 379, 424, 427, 440, 444, 552, 555, 556, 559, 563, 565, 566, 568, 732, 734, 748, 749], "q = (1/2, 1/2, 1/2)": [68, 68, 84, 84, 90, 90, 105, 105, 105, 105, 119, 119, 124, 124, 133, 133, 133, 133, 183, 183, 192, 192, 202, 202, 214, 214, 216, 216, 262, 262, 277, 277, 294, 294, 324, 324, 329, 329, 356, 356, 378, 378, 390, 390, 429, 429, 430, 430, 531, 531, 536, 536, 553, 553, 582, 582, 700, 700, 745, 745], "q = (0, 1/2, 1/2)": [68, 68, 85, 85, 91, 91, 100, 100, 104, 104, 123, 123, 146, 146, 168, 168, 170, 170, 179, 179, 182, 182, 187, 187, 198, 198, 205, 205, 240, 240, 272, 272, 302, 302, 324, 324, 355, 355, 369, 369, 374, 374, 384, 384, 415, 415, 430, 430, 559, 559, 561, 561, 564, 564, 565, 565, 731, 731, 748, 748], "q = (1/2, 0, 1/2)": [75, 75, 78, 78, 95, 95, 98, 98, 110, 110, 122, 122, 130, 130, 149, 149, 162, 162, 174, 174, 180, 180, 182, 182, 207, 207, 211, 211, 244, 244, 273, 273, 289, 289, 333, 333, 355, 355, 357, 357, 363, 363, 381, 381, 430, 430, 440, 440, 539, 539, 553, 553, 559, 559, 576, 576, 726, 726, 747, 747], "q = (1/2, 1/2, 0)": [77, 77, 82, 82, 96, 96, 97, 97, 103, 103, 112, 112, 130, 130, 132, 132, 176, 176, 177, 177, 188, 188, 190, 190, 210, 210, 217, 217, 248, 248, 289, 289, 302, 302, 322, 322, 333, 333, 364, 364, 368, 368, 384, 384, 424, 424, 438, 438, 536, 536, 545, 545, 570, 570, 573, 573, 720, 720, 737, 737], "q = (0, 1/2, 0)": [78, 78, 84, 84, 93, 93, 99, 99, 105, 105, 120, 120, 129, 129, 161, 161, 162, 162, 178, 178, 181, 181, 187, 187, 204, 204, 220, 220, 240, 240, 277, 277, 307, 307, 318, 318, 339, 339, 372, 372, 377, 377, 384, 384, 414, 414, 432, 432, 538, 538, 561, 561, 564, 564, 572, 572, 724, 724, 746, 746]}, "dispersion_cm-1": {"(ζ, 0, 0)": {"ζ = 0": [0, 0, 0, 84, 90, 94, 102, 110, 113, 118, 122, 123, 130, 134, 136, 139, 142, 147, 148, 155, 168, 187, 197, 200, 204, 212, 220, 242, 245, 266, 266, 268, 279, 289, 308, 327, 333, 349, 353, 361, 380, 386, 395, 395, 401, 415, 427, 429, 523, 527, 536, 539, 555, 572, 574, 580, 695, 700, 740, 767], "ζ = 1/4*": [48, 59, 80, 80, 92, 97, 100, 104, 114, 115, 121, 126, 130, 135, 137, 147, 147, 157, 161, 163, 169, 185, 187, 196, 204, 207, 217, 232, 246, 246, 261, 272, 290, 300, 321, 323, 345, 347, 357, 360, 375, 376, 385, 389, 413, 429, 430, 437, 533, 534, 548, 551, 559, 570, 571, 579, 708, 716, 742, 764], "ζ = 1/2": [61, 72, 78, 89, 91, 96, 98, 104, 105, 110, 114, 122, 138, 150, 151, 153, 164, 167, 173, 176, 182, 182, 187, 191, 200, 206, 206, 208, 242, 245, 254, 255, 306, 306, 325, 335, 347, 348, 361, 369, 370, 373, 378, 379, 424, 427, 440, 444, 552, 555, 556, 559, 563, 565, 566, 568, 732, 734, 748, 749]}, "(0, ζ, 0)": {"ζ = 0": [0, 0, 0, 84, 89, 94, 103, 110, 113, 118, 122, 125, 130, 132, 136, 139, 145, 146, 147, 155, 168, 193, 197, 197, 203, 211, 220, 242, 242, 266, 267, 268, 277, 289, 312, 327, 333, 353, 359, 366, 382, 386, 386, 395, 401, 401, 427, 430, 523, 536, 537, 541, 555, 572, 574, 580, 693, 700, 740, 767], "ζ = 1/4*": [45, 51, 76, 86, 91, 95, 102, 102, 112, 117, 121, 124, 128, 131, 131, 139, 155, 157, 163, 170, 171, 192, 192, 198, 203, 205, 218, 236, 239, 252, 271, 283, 285, 300, 313, 324, 331, 352, 363, 368, 374, 384, 390, 397, 399, 407, 431, 431, 535, 540, 542, 550, 551, 572, 574, 579, 704, 713, 737, 765], "ζ = 1/2": [78, 78, 84, 84, 93, 93, 99, 99, 105, 105, 120, 120, 129, 129, 161, 161, 162, 162, 178, 178, 181, 181, 187, 187, 204, 204, 220, 220, 240, 240, 277, 277, 307, 307, 318, 318, 339, 339, 372, 372, 377, 377, 384, 384, 414, 414, 432, 432, 538, 538, 561, 561, 564, 564, 572, 572, 724, 724, 746, 746]}, "(0, 0, ζ)": {"ζ = 0": [0, 0, 0, 84, 89, 94, 102, 110, 113, 119, 122, 123, 130, 136, 139, 140, 142, 145, 147, 155, 168, 187, 193, 203, 204, 212, 220, 242, 245, 266, 266, 268, 277, 289, 308, 327, 333, 349, 353, 366, 380, 386, 395, 395, 401, 405, 427, 429, 524, 527, 536, 541, 555, 572, 574, 580, 691, 700, 740, 767], "ζ = 1/4*": [31, 33, 66, 77, 78, 102, 103, 110, 112, 119, 122, 127, 129, 137, 139, 143, 144, 146, 151, 158, 166, 188, 192, 199, 203, 211, 215, 232, 242, 253, 269, 276, 278, 288, 311, 323, 337, 347, 355, 364, 381, 385, 396, 400, 401, 413, 423, 432, 524, 526, 539, 541, 557, 572, 573, 578, 698, 706, 744, 765], "ζ = 1/2": [58, 58, 60, 60, 108, 108, 111, 111, 115, 115, 118, 118, 126, 126, 140, 140, 151, 151, 161, 161, 173, 173, 198, 198, 208, 208, 213, 213, 242, 242, 274, 274, 284, 284, 316, 316, 343, 343, 359, 359, 383, 383, 399, 399, 412, 412, 427, 427, 525, 525, 541, 541, 565, 565, 575, 575, 708, 708, 756, 756]}}, "density_of_states": {"bin_width_cm-1": 40, "percent_of_modes": [0, 4, 14, 10, 11, 7, 6, 5, 7, 9, 6, 0, 0, 8, 5, 0, 0, 2, 4, 1]}, "mean_frequency_cm-1": 304, "mean_frequency_by_element_cm-1": {"Sr": 126, "Ho": 150, "Ru": 272, "O": 395}, "debye_temperature_of_the_mean_frequency_K": 583, "widest_gap_cm-1": 107, "branch_groups": [{"branches": 48, "range_cm-1": [0, 444], "kinetic_energy_percent": {"O": 51, "Sr": 25, "Ho": 12, "Ru": 11}}, {"branches": 8, "range_cm-1": [523, 584], "kinetic_energy_percent": {"O": 95}}, {"branches": 4, "range_cm-1": [691, 767], "kinetic_energy_percent": {"O": 96}}], "zero_point_energy_meV_per_atom": 56.5, "vibrational_free_energy_meV_per_atom": {"50 K": 56, "100 K": 54, "200 K": 42, "298 K": 22, "600 K": -77, "1000 K": -265}, "vibrational_entropy_J_per_K_mol_atoms": {"50 K": 1.8, "100 K": 6.5, "200 K": 15.8, "298 K": 23.3, "600 K": 38.8, "1000 K": 51.1}, "isochoric_heat_capacity_J_per_K_mol_atoms": {"50 K": 4.1, "100 K": 10.0, "200 K": 17.0, "298 K": 20.3, "600 K": 23.5, "1000 K": 24.4}, "isochoric_specific_heat_at_298_K_J_per_g_K": 0.378, "mean_on_site_force_constant_N_per_m": {"Sr": 98, "Ho": 269, "Ru": 563, "O": 177}, "rms_displacement_along_one_axis_at_298_K_Å": {"Sr": 0.088, "Ho": 0.061, "Ru": 0.053, "O": 0.089}, "rms_displacement_along_one_axis_at_0_K_Å": {"Sr": 0.042, "Ho": 0.029, "Ru": 0.029, "O": 0.059}, "rms_displacement_by_axis_at_298_K_Å": {"Sr": {"a": 0.086, "b": 0.089, "c": 0.087}, "Ho": {"a": 0.061, "b": 0.06, "c": 0.062}, "Ru": {"a": 0.053, "b": 0.053, "c": 0.053}, "O": {"a": 0.087, "b": 0.091, "c": 0.089}}}, "structure": {"cell": {"a": 5.757, "b": 5.79, "c": 9.953, "beta": 125.02}, "sites": [["Sr", "4e", 0.2579, 0.0323, 0.7508], ["Ho", "2a", 0, 0, 0], ["Ru", "2d", 0.5, 0, 0.5], ["O", "4e", 0.1955, 0.0161, 0.2659], ["O", "4e", 0.2687, 0.7015, 0.0366], ["O", "4e", 0.3392, 0.2303, 0.038]], "relaxed_in": "r²SCAN", "starting_structure": "a measured one from the Crystallography Open Database"}, "ground_state": {"method": "r²SCAN", "program": "our DFT code", "energy_above_hull_meV_per_atom": 0, "magnetic_order_without_4f_moments": "antiferromagnetic"}, "notes_on_the_results": {"notes": ["The optical frequencies at Γ are without the shift of the longitudinal modes, which takes none above the highest.", "The zone's boundary is listed only where a wave doubles the cell. The softest mode there has 36% of its kinetic energy on Sr, 35% on Ho, 15% on O and 14% on Ru, and moves the atoms mostly along a.", "The forces are those of its calculated antiferromagnetic order at 0 K.", "The remaining notes are on the crystal's structure and ground state.", "Without a U, the gap in r²SCAN of a compound with moments on an open d shell can be several times too narrow.", "The ground state leaves out spin–orbit coupling, which is strong on Ru, and can change or remove the moments, and with them the order and any gap."]}, "run_times": {"this_property": ["Our DFT code, r²SCAN single point, 145 runs (spin-polarised): from 24 s (20 atoms, 96 k-points) to 2.8 min (40 atoms, 48 k-points) on 16 vCPUs, summing to 2.3 h.", "Our DFT code, PBEsol+U single point (20 atoms, 36 k-points, spin-polarised): 33 s on 4 vCPUs (AMD EPYC).", "Our DFT code, PBEsol+U single point (20 atoms, 150 k-points, spin-polarised): 40 s on 16 vCPUs (AMD EPYC).", "Our DFT code, PBEsol+U relaxation (20 atoms, 36 k-points, spin-polarised, 6 steps): 43 s on 16 vCPUs (Intel Xeon).", "Our DFT code, PBEsol+U single point with band energies, 2 runs (20 atoms, 150 k-points, spin-polarised): 33 s (bands at 29 k-points) and 51 s (bands at 147 k-points) on 16 vCPUs (AMD EPYC).", "Our DFT code, PBEsol+U DFPT permittivity and Born charges with their ground state (20 atoms, 96 k-points, 384-point k-mesh for the field's response in a reduced basis, spin-polarised): 6.2 min on 32 vCPUs (AMD EPYC).", "phonopy, phonon spectrum and thermal properties from given force constants (20 atoms): 6 s on 4 vCPUs (AMD EPYC).", "phonopy, phonon density of states from given force constants (20 atoms): 3 s on 4 vCPUs (AMD EPYC).", "phonopy, phonon dispersion from given force constants (20 atoms): 2 s on 4 vCPUs (AMD EPYC).", "Together these used 41 vCPU-hours."]}}